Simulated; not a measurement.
{"formula": "Gd2Ru2O7", "space_group": "Fd-3m", "property": "barrier to an ion's migration", "of": {"ion": "O", "charge": -2, "mechanism": "vacancy", "path": "the easiest"}, "method": {"name": "HSE06 in a supercell, on paths from nudged elastic bands in the learned potential PET-OMat", "program": "The DFT code, with UPET 0.3.1 and ASE 3.30 for the paths", "known_error": "In our tests on 21 barriers of charged defects in insulators, nearly all of them vacancies, HSE06 missed the measured one by 0.16 eV on average and was too low in 17, where r²SCAN missed by 0.13 eV; none of those tests was on a magnet."}, "notes": ["The barrier is the least energy, above the lowest form of one isolated vacancy, at which the hops that were found join into an endless path. The energy to make the vacancy, its binding to other defects, and zero-point motion are left out.", "The supercell has 88 atoms and repeats every 10.2 Å, with the crystal's lattice held. The vacancy is made by removing O²⁻, against a uniform background charge, so no polaron goes with it. The lattice is r²SCAN's, and HSE06's own could give another barrier. The potential has no notion of charge, so its own energies may be those of another charge.", "The potential's own figures and the size corrections come from structures that the learned potential PET-OMat relaxed and DFT didn't. The potential was trained on PBE, and has no notion of charge.", "Each energy has its own size correction, for the strain between the defect and its periodic copies, which the potential finds in a cell of 176 atoms. By a sum over point charges, the charge's interaction with its copies makes the barrier too high by about 0.4 eV divided by the static permittivity, which wasn't calculated.", "HSE06 samples the supercell's whole zone with a mesh of 4 k-points.", "PET-OMat takes no spins as input, and learned mostly from parallel ones.", "An element's sites are numbered in the order in which the structure lists them.", "The search follows a limited number of forms and hops, and can miss a lower path.", "Fixed settings of the search for hops, unless a run says otherwise: BFGS relaxes the defect's forms to 0.015 eV/Å or for 150 steps, whichever comes first. Each hop is first relaxed halfway along, in up to 5 of the roomiest ways past the atoms in between. Only hops that may bear on a barrier, and a few more, get a band, by one of those ways. Another way gets one only if its middle lies below that band's top, so a lower way can be missed. A band starts with 5 to 9 images between its ends, and has springs of 1 eV/Å² and the improved tangent. FIRE moves it to 0.3 eV/Å or for 25 steps, and then, with its top image climbing and looser limits for the others, to 0.04 eV/Å or for 80 steps. A band that passes a resting place is split there. A top image that hasn't settled is then moved on its own, by BFGS. A hop is given up if its ends relax to other places, if over 0.12 eV/Å is left on its top image, or if an atom jumps over 2.2 Å between images. In a larger cell BFGS relaxes each form and saddle to 0.01 eV/Å or for 110 steps, with a saddle kept from moving along its unstable mode, or along its band if none is found. It counts as lost there if its fastest atom's distance to one of its 4 nearest neighbours changes by over 0.3 Å. Any band still running 120 minutes into the search is stopped, and so is any relaxation at 180 minutes.", "Fixed settings of the denser bands in PET-OMat: up to 12 hops that still have no saddle, and may decide the easiest path or the barrier that was asked for, get such bands from two starts, and keep the lower. Those have 7 to 35 images between their ends, whatever number the run has set, and springs of 5 eV/Å². FIRE moves them whole for up to 250 steps, and only then do their top images climb, by BFGS. They are given up 220 minutes into the search, and in this potential the search's other two limits on time are 180 minutes longer than usual.", "Fixed settings of DFT's correction of a hop: it takes up to 10 quasi-Newton steps, which start from the potential's force constants and move no atom over 0.2 Å. They end once the next is predicted to change the energy by under 0.02 eV, or 0.06 after the last that is allowed, and that change is added. A saddle whose first forces reach 0.15 eV/Å (rms) is also tested by a step off it, if any step is left. HSE06 takes its own such steps after the semilocal functional's, from that one's geometry and force constants wherever it has settled the cell.", "The remaining notes are on the crystal's structure and ground state.", "r²SCAN can choose the wrong magnetic order, or give one to a crystal that really has none."], "caution": "Some of these results are doubtful; see the notes after them.", "structure": {"origin_choice": 2, "cell": {"a": 10.233}, "sites": [["Gd", "16c", 0, 0, 0], ["Ru", "16d", 0.5, 0.5, 0.5], ["O", "8a", 0.125, 0.125, 0.125], ["O", "48f", 0.416, 0.125, 0.125]], "relaxed_in": "r²SCAN", "starting_structure": "a calculated one from the Materials Project"}, "values": {"barrier_eV": 0.72, "path_crosses_the_crystal": "in all three directions", "hops_calculated_in_DFT": [{"between": "O2 and O2", "length_Å": 2.63, "saddle_above_the_lowest_form_eV": 0.72}], "neighbours_of_the_moving_ion": {"at_the_limiting_saddle": "1 Ru at 1.79 Å and 1 Gd at 2.25 Å", "nearest_other_atom_there": "O at 2.66 Å", "nearest_Ru_there_had_they_not_moved": "1.67 Å", "nearest_Ru_when_it_is_on_its_lattice_site": "2 at 2.00 Å"}, "size_correction_in_the_barrier_eV": -0.03, "by_the_learned_potential_alone": {"barrier_eV": 0.8, "energies_along_the_limiting_hop_without_size_correction_eV": [0.01, 0.22, 0.67, 0.83, 0.7, 0.29, 0.02], "limiting_hop_bows_by_Å": 0.1}}, "ground_state": {"method": "r²SCAN", "program": "dft", "energy_above_hull_meV_per_atom": 0, "magnetic_order": "antiferromagnetic", "kind_of_order_is_decided_in_this_method": false}, "notes_on_the_results": {"notes": ["Those differ slightly, which adds to the error of any difference between the runs, and can by itself fail a check.", "As the potential relaxes it, without DFT, the vacancy is lowest at O2. It is 1.42 eV higher at O1.", "For comparison, r²SCAN by the DFT code puts the limiting saddle 0.80 eV above the same form of the vacancy, with the same correction for the cell's size, where HSE06 has 0.72.", "The supercell's net moment is 0.0 μB with the vacancy at rest, and 0.0 at the saddle. Each was started from one pattern of spins, and other states of the spins or orbitals, which weren't searched, could shift the barrier.", "On the vacancy as r²SCAN had relaxed it, HSE06 found forces of 0.26 eV/Å (rms), and took 3 steps, which moved atoms by up to 0.04 Å. On the saddle as r²SCAN had relaxed it, HSE06 found forces of 0.22 eV/Å (rms), and took 3 steps, which moved atoms by up to 0.03 Å.", "Of 4 candidate hops, the potential has a finished band for 2. With no correction for the cell's size, it has the limiting hop's top at 0.83 eV. The lowest hop that this calculation left to the potential is one from O2 to O2, of 3.02 Å along ⟨110⟩, with its top at 0.69 eV. Those with no finished band include one from O2 to O1, of 2.98 Å along ⟨100⟩, whose roughly relaxed middle lies at 2.38 eV.", "In the supercell the potential has 0.83 eV for the saddle that limits its own easiest path, and on the same structures, with no atom moved, a second potential, MACE-MPA-0, has 1.00 eV.", "The remaining notes are on the crystal's structure and ground state.", "The magnetic order is undecided, since the states that were compared may fill their orbitals differently.", "In its magnetic order, a distortion shifts atoms by up to 0.02 Å, which is averaged out in the structure that is given.", "Without a U, the gap in r²SCAN of a compound with moments on an open d shell can be several times too narrow.", "The ground state leaves out spin–orbit coupling, which is strong on Ru, and can change or remove the moments, and with them the order and any gap."]}, "run_times": {"this_property": ["PBEsol+U single point, 2 runs (44 atoms, 4 k-points, spin-polarised): 14 to 16 s each on 4 vCPUs (AMD EPYC).", "PBEsol+U search for the lowest filling of the orbitals (44 atoms, 4 k-points, spin-polarised, light settings): 3.0 min on 16 vCPUs (AMD EPYC).", "HSE06 single point, 2 runs (44 atoms, 4 k-points, spin-polarised): 4.8 to 4.9 min each on 16 vCPUs (AMD EPYC).", "HSE06 single point, 5 runs (87 atoms, 4 k-points, spin-polarised, charged cell): 52 to 70 min each on 32 vCPUs (AMD EPYC), summing to 5.1 h.", "r²SCAN single point (44 atoms, 4 k-points, spin-polarised): 20 s on 4 vCPUs (AMD EPYC).", "r²SCAN single point, 7 runs (87 atoms, 4 k-points, spin-polarised, charged cell): 38 to 62 s each on 16 vCPUs (AMD EPYC), summing to 5.7 min.", "The learned potential PET-OMat, relaxations and nudged elastic bands for a vacancy's hops, then single points of the smaller cell in MACE-MPA-0 (87 atoms, at least 2 paths, minima and saddles relaxed again with 175 atoms): 2.2 min on 16 vCPUs (AMD EPYC).", "The learned potential PET-OMat, finite-difference Hessian to precondition DFT's steps, 2 runs (87 atoms): 51 to 94 s each on 4 vCPUs.", "HSE06 single point, 4 runs (87 atoms, 4 k-points, spin-polarised, charged cell): 2.4 to 2.8 min each on 32 vCPUs (AMD EPYC), summing to 10 min.", "Together these used 173 vCPU-hours."]}}